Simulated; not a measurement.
{"formula": "WMo3Se4S4", "space_group": "P3m1", "property": "effective masses", "method": {"name": "r²SCAN+rVV10 without spin–orbit coupling or phonons, as the bare bands' conductivity masses, averaged over each edge's carriers at 300 K", "program": "The DFT code and BoltzTraP2 26.3.1", "known_error": "In our tests against HSE06 with spin–orbit coupling, r²SCAN's mean masses were 8% off for the electrons of 12 semiconductors and 13% off for the holes of nine, which were mostly too light."}, "notes": ["A carrier's mass is the harmonic mean over directions.", "The distance to the next band is the least at one k-point, among the states within 0.1 eV of the edge.", "Spin–orbit coupling on its heavy atoms can change the masses markedly.", "Values are capped at 50 mₑ. A heavier mass is only rough, and the interpolation's noise can make it far too light.", "The remaining notes are on the crystal's structure and ground state.", "With spin–orbit coupling a gap in r²SCAN+rVV10 is usually too narrow, so it needn't be nearer the real one than the gap without."], "caution": "Some of these results are doubtful; see the notes after them.", "structure": {"cell": {"a": 3.236, "c": 25.564}, "sites": [["W", "1a", 0, 0, 0], ["Mo", "1a", 0, 0, 0.4912], ["Mo", "1b", "1/3", "2/3", 0.25], ["Mo", "1b", "1/3", "2/3", 0.7409], ["Se", "1a", 0, 0, 0.6751], ["Se", "1a", 0, 0, 0.8067], ["Se", "1b", "1/3", "2/3", 0.0661], ["Se", "1b", "1/3", "2/3", 0.9339], ["S", "1a", 0, 0, 0.1899], ["S", "1a", 0, 0, 0.3101], ["S", "1b", "1/3", "2/3", 0.4311], ["S", "1b", "1/3", "2/3", 0.5513]], "relaxed_in": "r²SCAN+rVV10", "starting_structure": "a calculated one from the Alexandria database"}, "values": {"electron_mass_mₑ": 0.64, "electron_masses_by_direction_mₑ": {"in the ab plane": 0.43, "along c": "over 50"}, "electron_density_of_states_mass_mₑ": 1.9, "effective_density_of_conduction_states_at_300_K_per_cm3": 6.6e+19, "conduction_bottom_at": "K", "distance_to_the_next_conduction_band_eV": 0.0, "hole_mass_mₑ": 1.1, "hole_masses_by_direction_mₑ": {"in the ab plane": 0.79, "along c": 4.4}, "hole_density_of_states_mass_mₑ": 1.1, "effective_density_of_valence_states_at_300_K_per_cm3": 2.9e+19, "valence_top_at": "Γ", "distance_to_the_next_valence_band_eV": 0.08}, "ground_state": {"method": "r²SCAN+rVV10", "program": "dft", "energy_above_hull_meV_per_atom": 29, "magnetic_order": "none"}, "notes_on_the_results": {"notes": ["Electrons, whose edge lies at K: 0.43 mₑ in the ab plane and over 100000 along c, with a harmonic mean of 0.64. Their density-of-states mass, with all bands and valleys, is 1.91 mₑ. Two bands meet at the edge, to within 5 meV.", "HSE06 puts the valence top at K, so the holes' masses may differ from these.", "With spin–orbit coupling the valence top is at K, so the holes' masses may differ from these.", "The remaining notes are on the crystal's structure and ground state.", "Another structure of this formula, one from the Materials Project in space group P3m1 too but with its atoms arranged differently, lies 15 meV per atom below the crystal.", "At its size, the gap in r²SCAN+rVV10 is typically 20 to 40% too narrow, by our tests, and can be under half the real one."]}, "run_times": {"this_property": ["r²SCAN+rVV10 single point with band energies, 5 runs (12 atoms, 144 k-points): from 8 s (bands at 42 k-points) to 39 s (bands at 320 k-points) on 16 vCPUs (AMD EPYC), summing to 1.9 min.", "r²SCAN+rVV10 single point with band energies, 2 runs (12 atoms, 144 k-points): 13 s (bands at 1 k-point) and 14 s (bands at 6 k-points) on 4 vCPUs (AMD EPYC).", "BoltzTraP2, band interpolation and Boltzmann transport (12 atoms, 5 bands, 196 irreducible k-points): 36 s on 4 vCPUs (AMD EPYC).", "Together these used 34 vCPU-minutes."]}}